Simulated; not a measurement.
{"formula": "Rh3ZnC", "space_group": "Pm-3m", "property": "Bader charges", "method": {"name": "r²SCAN, with Bader's analysis of the density", "program": "our DFT code", "known_error": "In our tests on over 100 crystals, our DFT code's and VASP's mean charges of an element differed by 0.01 e in the median, and by about 0.3 e at most, in perchlorates, where our DFT code's match a calculation with all the electrons."}, "notes": ["A Bader charge is not an oxidation state: in a salt it's usually smaller, and in an alloy it also counts how the atoms share the space.", "Our own script averages the atoms' charges, and gives any maximum of the density on a bond between two like atoms of a non-metal or metalloid to those atoms.", "Electrons between the atoms, as in an electride, count as an atom's unless the density has a maximum there."], "values": {"mean_charges_e": {"Rh": 0.06, "Zn": 0.56, "C": -0.75}, "mean_basin_volumes_Å3": {"Rh": 15.1, "Zn": 11.9, "C": 6.8}}, "structure": {"cell": {"a": 4.002}, "sites": [["Rh", "3c", 0, 0.5, 0.5], ["Zn", "1a", 0, 0, 0], ["C", "1b", 0.5, 0.5, 0.5]], "relaxed_in": "r²SCAN", "starting_structure": "a calculated one from the Open Quantum Materials Database"}, "ground_state": {"method": "r²SCAN", "program": "our DFT code", "energy_above_hull_meV_per_atom": 79, "magnetic_order": "none"}, "run_times": {"this_property": ["Our DFT code, r²SCAN single point with Bader charges (5 atoms, 1,372 k-points): 11 s on 4 vCPUs (AMD EPYC)."]}}